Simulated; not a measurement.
{"material": "amorphous SiO₂/largely crystalline HfO₂ with an oxide layer of 75% Mg and 25% Ta", "family": "dipole layers between amorphous silica and largely crystalline hafnia", "design": {"dopant": "Mg", "codopant": "Ta", "share": 25}, "added_cations_1e14_per_cm2": {"Mg": 5.44, "Ta": 1.81}, "method": "Learned potentials made this structure. NEP89 quenched the two films, and PET-MAD relaxed them, and then, with every mass set to 25 u, melted the middle of the stack at 5000 K, held it at 3200 K for 4.5 ps, cooled it to 1400 K in 9 ps and then to 100 K, and relaxed it. r²SCAN at 500 eV (PAW, Γ point, dipole correction) then relaxed it for up to 12 steps, towards 0.12 eV/Å. Atoms tagged 0 stayed where the potentials put them, and those tagged 2 moved as one body. The undoped stacks' and crystalline oxides' values were calculated beforehand in the DFT code, with the same PAW files. A threshold shift is the vacuum step of a blank, which is the same stack with a layer of HfO₂, less this stack's.", "check_against_measurements": "This method missed its check: for six elements, differences between mean shifts were 0.32 V off, where 0.25 was allowed and predicting no change gives 0.44. That supports a large change's direction, and not its size. The other quantities are unchecked.", "limits": "There is no silicon channel, gate metal or fixed charge, and the layer was put at the interface by hand. The potentials have no explicit long-range electrostatics. PET-MAD's energies favour large dipoles more than r²SCAN's do, so it probably exaggerates differences between layers. The slab's free faces can set its gap. The melt's height is fixed by an assumed volume for each oxide, which the added thickness mostly repeats.", "note": "This is one small glass. Its step scatters from glass to glass by 0.6 to 1.2 V, depending on the layer, so only the mean of many is a prediction. A state's shares are as the DFT code divides it among the atoms, and another division would give other shares.", "zero_of_the_shifts": "The blank only adds HfO₂ to HfO₂, which should shift nothing, yet its vacuum step lies 0.26 ± 0.05 V from that of the stack with no layer, for an unknown cause. So the zero of these shifts is unsure by about that much, and those from the blank were mostly more negative than the measured ones.", "threshold_shift_of_all_cells_V": {"mean": -0.267, "standard_error": 0.081, "cells": 128, "mean_from_the_stack_with_no_layer": -0.003}, "r2SCAN": {"vacuum_step_hafnia_less_silica_eV": -1.58, "slab_gap_eV": 4.247, "highest_filled_state_shares": {"O": 0.95, "Si": 0.0, "Hf": 0.03, "Mg": 0.02, "Ta": 0.01}, "lowest_empty_state_shares": {"O": 0.4, "Si": 0.0, "Hf": 0.59, "Mg": 0.0, "Ta": 0.01}, "threshold_shift_V": 0.564, "largest_force_left_eV_per_angstrom": 0.103, "dopants": {"Mg": {"effective_coordination_number": 4.35, "oxygen_bond_angstrom": 2.016, "share_of_its_oxygens_on_Si": 0.26, "share_of_its_oxygens_on_Hf": 0.78}, "Ta": {"effective_coordination_number": 4.61, "oxygen_bond_angstrom": 1.91, "share_of_its_oxygens_on_Si": 0.1, "share_of_its_oxygens_on_Hf": 0.6}}, "Si_O_Si_bridges": 44, "oxygens_on_one_Si": 8, "O_O_bonds": 0}, "structure_from_the_learned_potentials": {"cell_angstrom": [10.5, 10.5, 29.0], "elements": "O Si O O O Si Si Si Si O O Si O O O O Si O O O O O O Si O Si O O O O O Si O O O O Si O O Si O O Si O Si Si O O O Si Si Si Si O Si Si O Si O O O Si Si O O O O O O O O O O Hf O O O Hf Hf Hf O O O Hf O O O O Hf Hf Hf Hf O Hf Hf O O O O O Hf Hf O O O Hf Hf Hf O O O O O O O Hf O O O O O O O Hf O O Hf Hf Hf O O Hf O O O O Hf O O O O O O Hf O O Mg Mg O O O Mg O Ta Mg O Mg O Ta O O Mg O", "tags": "1001110111111100000110001101011101111010101110000101000111010000011100012222111221212111111121221122212122212222111211122112121221112211221122121111111111111111111", "positions_angstrom": [[5.018, 9.804, 12.03], [4.524, 10.298, 6.079], [1.972, 4.996, 6.625], [3.442, 0.114, 10.044], [1.989, 3.159, 10.974], [4.627, 3.174, 12.273], [3.104, 3.962, 7.195], [1.112, 2.521, 12.249], [5.172, 8.412, 11.226], [1.125, 8.091, 10.599], [1.802, 1.711, 13.538], [1.972, 0.115, 13.803], [4.083, 1.691, 12.048], [7.527, 3.013, 10.647], [4.598, 0.019, 7.717], [3.506, 0.895, 5.415], [0.924, 6.164, 7.09], [7.426, 4.479, 6.472], [9.435, 8.549, 8.789], [1.536, 7.479, 13.057], [8.224, 1.365, 12.464], [1.912, 10.171, 7.02], [0.801, 6.593, 8.659], [9.848, 1.529, 6.423], [0.651, 9.873, 14.404], [9.741, 4.321, 13.995], [3.828, 8.836, 5.854], [0.124, 1.408, 11.578], [4.62, 3.964, 6.528], [3.753, 3.934, 13.4], [2.251, 5.717, 10.95], [10.417, 7.554, 9.643], [3.237, 8.404, 8.373], [6.128, 3.044, 12.826], [6.549, 7.73, 11.709], [3.772, 7.635, 11.513], [3.736, 0.207, 11.634], [7.57, 10.186, 7.672], [8.453, 4.069, 12.993], [2.565, 8.672, 6.899], [9.501, 9.489, 12.375], [9.697, 3.078, 6.83], [7.636, 2.863, 12.268], [8.4, 6.991, 13.02], [7.917, 6.77, 11.482], [2.15, 1.126, 6.298], [9.974, 0.565, 7.736], [9.91, 5.659, 6.706], [6.497, 2.114, 7.059], [2.939, 4.38, 10.316], [7.138, 0.727, 6.488], [9.3, 0.428, 11.637], [8.919, 4.444, 7.178], [8.658, 4.427, 8.796], [4.135, 9.626, 9.002], [7.333, 4.311, 9.72], [5.361, 8.806, 9.674], [2.165, 7.241, 11.553], [6.092, 4.233, 8.674], [2.405, 10.106, 12.313], [2.488, 2.455, 7.194], [8.942, 10.105, 8.554], [6.124, 3.7, 7.131], [1.508, 7.546, 6.416], [8.492, 1.073, 5.644], [7.174, 5.529, 10.772], [8.804, 0.179, 10.084], [9.281, 6.911, 10.622], [3.309, 4.565, 8.66], [6.03, 0.002, 5.543], [0.724, 1.404, 5.566], [4.425, 4.058, 10.928], [3.686, 2.761, 21.767], [5.436, 3.878, 22.048], [0.189, 5.288, 21.566], [5.429, 5.249, 23.517], [1.248, 7.654, 16.201], [7.293, 0.241, 19.511], [7.126, 5.021, 19.276], [7.189, 1.295, 23.157], [7.187, 0.038, 21.576], [5.897, 0.868, 16.265], [1.935, 10.498, 23.529], [5.356, 2.461, 17.467], [7.183, 8.012, 21.758], [5.497, 9.243, 19.876], [1.877, 9.309, 19.877], [8.562, 0.872, 16.128], [1.584, 8.025, 18.114], [3.564, 0.135, 19.308], [0.289, 5.186, 19.429], [1.958, 2.747, 17.553], [3.674, 5.289, 21.566], [9.146, 2.606, 17.101], [8.94, 3.876, 22.051], [8.933, 5.251, 23.518], [1.914, 1.328, 19.421], [5.508, 4.088, 20.001], [8.941, 10.499, 23.528], [5.436, 10.499, 23.531], [5.434, 9.129, 22.058], [3.694, 5.039, 19.465], [3.683, 0.037, 21.574], [2.191, 3.866, 16.014], [0.188, 2.762, 21.768], [3.68, 6.54, 23.152], [1.937, 3.879, 22.054], [0.155, 0.312, 19.389], [0.188, 0.039, 21.57], [0.182, 8.013, 21.761], [5.44, 2.442, 23.577], [1.929, 7.692, 23.581], [8.927, 4.423, 19.919], [2.219, 6.234, 18.754], [3.176, 6.3, 15.271], [3.688, 1.292, 23.157], [7.275, 3.44, 17.866], [7.447, 6.885, 18.578], [10.232, 5.813, 14.469], [1.939, 2.441, 23.585], [5.434, 7.689, 23.579], [8.897, 1.406, 19.041], [5.52, 1.217, 19.167], [7.181, 6.542, 23.147], [0.14, 3.912, 17.878], [7.179, 5.288, 21.562], [5.723, 8.053, 18.219], [8.934, 9.13, 22.054], [0.188, 1.29, 23.158], [3.521, 1.193, 17.397], [3.771, 3.524, 18.218], [9.979, 8.113, 13.802], [7.19, 2.763, 21.764], [8.93, 7.692, 23.578], [5.706, 8.632, 16.282], [1.897, 4.036, 19.98], [1.932, 9.13, 22.055], [3.682, 8.012, 21.767], [3.596, 9.041, 17.937], [0.048, 9.454, 17.914], [1.933, 5.25, 23.528], [8.938, 2.442, 23.584], [8.943, 9.458, 20.012], [0.182, 6.544, 23.151], [3.121, 9.976, 14.77], [0.433, 3.753, 13.026], [10.263, 10.274, 16.131], [8.925, 8.217, 18.443], [7.396, 9.485, 17.917], [6.791, 9.584, 14.118], [10.361, 6.979, 18.745], [6.681, 7.667, 13.867], [0.4, 1.425, 17.195], [4.396, 4.977, 14.838], [2.521, 8.044, 14.747], [5.25, 3.842, 16.026], [1.324, 5.614, 15.717], [5.695, 6.068, 14.201], [7.216, 9.983, 15.816], [5.031, 6.24, 18.592], [8.932, 8.748, 15.426], [4.238, 10.186, 16.288], [9.423, 3.479, 15.353]]}, "structure_after_r2SCAN": {"cell_angstrom": [10.5, 10.5, 29.0], "elements": "O Si O O O Si Si Si Si O O Si O O O O Si O O O O O O Si O Si O O O O O Si O O O O Si O O Si O O Si O Si Si O O O Si Si Si Si O Si Si O Si O O O Si Si O O O O O O O O O O Hf O O O Hf Hf Hf O O O Hf O O O O Hf Hf Hf Hf O Hf Hf O O O O O Hf Hf O O O Hf Hf Hf O O O O O O O Hf O O O O O O O Hf O O Hf Hf Hf O O Hf O O O O Hf O O O O O O Hf O O Mg Mg O O O Mg O Ta Mg O Mg O Ta O O Mg O", "tags": "1001110111111100000110001101011101111010101110000101000111010000011100012222111221212111111121221122212122212222111211122112121221112211221122121111111111111111111", "positions_angstrom": [[5.059, 9.793, 12.018], [4.524, 10.298, 6.079], [1.972, 4.996, 6.625], [3.507, 0.172, 10.016], [2.071, 3.128, 10.876], [4.706, 3.192, 12.25], [3.104, 3.962, 7.195], [1.166, 2.536, 12.133], [5.229, 8.417, 11.184], [1.172, 8.098, 10.551], [1.833, 1.762, 13.455], [2.049, 0.17, 13.693], [4.176, 1.697, 12.058], [7.529, 3.016, 10.626], [4.598, 0.019, 7.717], [3.506, 0.895, 5.415], [0.924, 6.164, 7.09], [7.426, 4.479, 6.472], [9.435, 8.549, 8.789], [1.629, 7.502, 12.984], [8.326, 1.409, 12.454], [1.912, 10.171, 7.02], [0.801, 6.593, 8.659], [9.848, 1.529, 6.423], [0.763, 9.902, 14.286], [9.86, 4.395, 13.828], [3.828, 8.836, 5.854], [0.178, 1.42, 11.482], [4.62, 3.964, 6.528], [3.796, 3.95, 13.342], [2.309, 5.704, 10.93], [10.427, 7.561, 9.642], [3.237, 8.404, 8.373], [6.2, 3.06, 12.827], [6.605, 7.76, 11.667], [3.822, 7.646, 11.439], [3.815, 0.235, 11.597], [7.57, 10.186, 7.672], [8.526, 4.125, 12.906], [2.565, 8.672, 6.899], [9.607, 9.504, 12.314], [9.697, 3.078, 6.83], [7.699, 2.887, 12.238], [8.426, 7.046, 13.043], [7.948, 6.784, 11.505], [2.15, 1.126, 6.298], [9.974, 0.565, 7.736], [9.91, 5.659, 6.706], [6.497, 2.114, 7.059], [3.004, 4.374, 10.292], [7.138, 0.727, 6.488], [9.357, 0.44, 11.598], [8.919, 4.444, 7.178], [8.658, 4.427, 8.796], [4.135, 9.626, 9.002], [7.335, 4.326, 9.716], [5.392, 8.83, 9.639], [2.225, 7.241, 11.477], [6.092, 4.233, 8.674], [2.45, 10.148, 12.214], [2.488, 2.455, 7.194], [8.942, 10.105, 8.554], [6.124, 3.7, 7.131], [1.508, 7.546, 6.416], [8.492, 1.073, 5.644], [7.207, 5.548, 10.768], [8.796, 0.194, 10.072], [9.332, 6.911, 10.658], [3.309, 4.565, 8.66], [6.03, 0.002, 5.543], [0.724, 1.404, 5.566], [4.495, 4.051, 10.892], [3.995, 2.856, 21.496], [5.745, 3.973, 21.777], [0.499, 5.383, 21.296], [5.739, 5.344, 23.246], [1.352, 7.705, 15.994], [7.586, 0.316, 19.262], [7.434, 5.135, 19.019], [7.498, 1.39, 22.887], [7.496, 0.133, 21.305], [6.126, 0.94, 16.036], [2.244, 10.593, 23.259], [5.656, 2.548, 17.238], [7.493, 8.107, 21.488], [5.781, 9.307, 19.609], [2.197, 9.39, 19.607], [8.82, 1.002, 15.951], [1.854, 8.11, 17.866], [3.88, 0.216, 19.049], [0.587, 5.318, 19.173], [2.259, 2.867, 17.438], [3.984, 5.384, 21.296], [9.42, 2.725, 16.949], [9.249, 3.971, 21.78], [9.242, 5.346, 23.247], [2.23, 1.413, 19.222], [5.822, 4.215, 19.746], [9.251, 10.594, 23.257], [5.746, 10.594, 23.26], [5.743, 9.224, 21.787], [4.005, 5.148, 19.205], [3.992, 0.132, 21.303], [2.576, 3.998, 15.875], [0.498, 2.856, 21.498], [3.989, 6.635, 22.881], [2.246, 3.974, 21.784], [0.459, 0.416, 19.147], [0.497, 0.134, 21.299], [0.492, 8.108, 21.491], [5.749, 2.536, 23.307], [2.238, 7.787, 23.311], [9.235, 4.514, 19.645], [2.498, 6.327, 18.516], [3.353, 6.42, 15.232], [3.997, 1.387, 22.887], [7.565, 3.522, 17.65], [7.734, 6.981, 18.281], [10.365, 5.878, 14.313], [2.248, 2.536, 23.314], [5.744, 7.784, 23.309], [9.179, 1.504, 18.846], [5.819, 1.303, 18.942], [7.491, 6.637, 22.876], [0.434, 4.092, 17.585], [7.488, 5.382, 21.292], [5.991, 8.139, 17.914], [9.244, 9.224, 21.783], [0.498, 1.385, 22.887], [3.786, 1.289, 17.177], [4.094, 3.581, 18.04], [10.097, 8.111, 13.739], [7.5, 2.858, 21.493], [9.239, 7.786, 23.308], [6.022, 8.629, 15.927], [2.187, 4.108, 19.671], [2.242, 9.224, 21.784], [3.991, 8.107, 21.497], [3.926, 9.121, 17.648], [0.364, 9.566, 17.683], [2.242, 5.344, 23.258], [9.247, 2.537, 23.314], [9.232, 9.534, 19.731], [0.492, 6.638, 22.881], [3.23, 10.051, 14.634], [0.52, 3.825, 12.838], [10.484, 10.417, 15.978], [9.205, 8.319, 18.084], [7.618, 9.585, 17.656], [7.12, 9.697, 13.874], [10.644, 7.115, 18.545], [6.688, 7.755, 13.93], [0.677, 1.548, 17.07], [4.468, 5.005, 14.76], [2.677, 8.099, 14.591], [5.538, 3.957, 15.861], [1.481, 5.658, 15.581], [5.707, 6.102, 14.0], [7.498, 10.1, 15.572], [5.316, 6.331, 18.3], [9.125, 8.804, 15.412], [4.477, 10.3, 16.026], [9.646, 3.552, 15.191]]}, "run_times": ["melt and quench of 2 cells with the learned potential PET-MAD, 64 runs (163 atoms): 2,509 to 5,820 s each on 4 vCPUs (AMD EPYC, Intel Xeon).", "r²SCAN relaxation, 128 runs (163 atoms): 96 to 949 s each on 16 vCPUs (AMD EPYC, Intel Xeon).", "HSE06 single point, 4 runs (163 atoms): 372 to 1,101 s each on 16 vCPUs (AMD EPYC, Intel Xeon)."]}